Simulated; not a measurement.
{"formula": "HfVSi", "space_group": "P4/nmm", "property": "plasma frequency and Fermi velocity", "method": {"name": "r²SCAN", "program": "The DFT code and BoltzTraP2 26.3.1", "known_error": "In our tests on 28 metals, its plasma frequencies missed the measured ones by 13% in the median and were mostly too high, most of all in the magnets Fe and FeSn, at 1.7 and 2.6 times the measured."}, "notes": ["BoltzTraP2 interpolated the bands from 216 irreducible k-points. The sums over the Fermi surface are at 300 K, without spin–orbit coupling. The plasma frequency is Drude's, unscreened. All electrons are taken to have one mean free path λ, which isn't calculated. Correlations that make electrons heavier are left out."], "caution": "The crystal's structure or ground state is in some doubt; see the notes after the results.", "structure": {"origin_choice": 2, "cell": {"a": 3.645, "c": 7.152}, "sites": [["Hf", "2c", 0.25, 0.25, 0.3608], ["V", "2a", 0.75, 0.25, 0], ["Si", "2c", 0.25, 0.25, 0.7529]], "relaxed_in": "r²SCAN", "starting_structure": "a calculated one from the Materials Project"}, "values": {"plasma_frequency_eV": 3.82, "rms_fermi_velocity_1e5_m_per_s": 4.86, "resistivity_times_mean_free_path_1e-16_ohm_m2": 16.9, "lowest_plasma_frequency_eV": 2.83, "highest_plasma_frequency_eV": 4.23, "resistivity_times_mean_free_path_along_best_axis_1e-16_ohm_m2": 13.9, "resistivity_times_mean_free_path_along_worst_axis_1e-16_ohm_m2": 29.3}, "ground_state": {"method": "r²SCAN", "program": "dft", "energy_above_hull_meV_per_atom": 0, "magnetic_order": "none"}, "notes_on_the_results": {"notes": ["The plasma frequency is 4.23 eV in the ab plane and 2.83 along c, with a root mean square of 3.82.", "The resistivity times λ is 13.9 × 10⁻¹⁶ Ω m² in the ab plane and 29.3 along c, with a harmonic mean of 16.9.", "The remaining notes are on the crystal's structure and ground state.", "Learned potentials relaxed some other structures of this formula and put them higher, and DFT didn't calculate them, so one may still be lower."]}, "run_times": {"this_property": ["r²SCAN single point with band energies, 3 runs (6 atoms, 486 k-points): from 12 s (bands at 90 k-points) to 17 s (bands at 320 k-points) on 4 vCPUs (AMD EPYC), summing to 43 s.", "BoltzTraP2, band interpolation and Boltzmann transport, 2 runs (6 atoms, 6 bands): 4 s (90 irreducible k-points) and 4 s (216 irreducible k-points) on 4 vCPUs (Intel Xeon).", "Together these used 3.4 vCPU-minutes."]}}